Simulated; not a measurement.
{"formula": "YMn4Am3O12", "space_group": "Pm", "property": "orbital make-up of the electronic states", "method": {"name": "r²SCAN+U (U = 1.7 eV on Mn), with Löwdin's projections of the states", "program": "our DFT code", "known_error": "In our tests on eleven compounds of Cr to Ni, VASP's U, which acts on other orbitals than our DFT code's, gave the d states 1 to 9 points more of the valence edge, in one made the lowest empty state another band's, and moved the d states' centre up by up to 0.4 eV and the anion's p down by up to 0.6 in the five where those were compared, while another choice of orbitals often changes a share by 10 to 60% of itself."}, "notes": ["Our DFT code projects the states on free atoms' orbitals, made orthogonal by Löwdin's method, and our own script averages over energy, so counts and shares are approximate.", "A shell's centre is the mean energy of the middle 80% of its filled states, over all its element's atoms, and its marks are the means around their 10% and 90% points. Its count includes its share of the bonds, so a formally empty shell has one too.", "What a shell has below the lowest energy that is counted, as in the 2s bands of N, O and F, is left out, so its count can be short.", "Energies are from the Fermi level, and states are counted down to −12 eV. A shell may have gaps between its marks, so its centre is a mean and needn't be a level. Weight in a distant band can pull a mark far out, and the centre too.", "The U lowers the filled states of the shell that it acts on and raises the empty ones, so these figures depend on its size.", "In reality the 5f states of Am are much changed by spin–orbit coupling and by correlation, which are left out, so their figures are only a rough guide.", "Densities of states are of both spins, and are converged to about 5%, except beside narrow peaks and in dips. Those at the Fermi level are averaged over about 0.1 eV, so beside a steep edge they take in its tail.", "The rest of the states lies in shells that aren't named, such as most elements' outer s, or in no orbital, as between the atoms. Most metals' empty p shells aren't projected on, so their neighbours' counts and shares take in part of that weight.", "The d shells of Y and Am are wide enough to take in part of the neighbours' states, so their weight in the filled states and at the Fermi level can be too high.", "The remaining notes are on the crystal's structure and ground state.", "Nearly all the compounds of Am from which the hull is built are copies of like elements' compounds, so a missing competing phase is likelier than usual.", "A partly filled 5f shell has several states in r²SCAN, and a calculation can end in one that is up to 0.1 eV per atom above the lowest, with another gap and another ranking of the magnetic orders. In our tests against measurement, r²SCAN bound trivalent americium too weakly, by about 0.8 eV for each Am atom, and tetravalent by 0.4. So it can make americium divalent where it really isn't.", "The ground state's moments on americium are the spins alone, without the orbital moments that spin–orbit coupling brings. In trivalent americium, the usual kind, the orbital moment cancels the spin, so americium may really have no moment.", "r²SCAN puts the filled 5f levels of americium too high and the empty ones too low, which can close a gap, and then makes its magnetic order unreliable.", "r²SCAN+U can choose the wrong magnetic order, or give one to a crystal that really has none."], "caution": "The crystal's structure or ground state is in some doubt; see the notes after the results.", "structure": {"cell": {"a": 5.382, "b": 7.493, "c": 5.865, "beta": 89.88}, "sites": [["Y", "1a", -0.0008, 0, 0.0197], ["Mn", "2c", 0.0124, 0.2492, 0.4418], ["Mn", "2c", 0.5102, 0.2475, 0.9401], ["Am", "1a", 0.5222, 0, 0.5107], ["Am", "1b", 0.021, 0.5, 0.8754], ["Am", "1b", 0.5017, 0.5, 0.3693], ["O", "1a", 0.105, 0, 0.4018], ["O", "1a", 0.404, 0, 0.9129], ["O", "1b", 0.5995, 0.5, 0.9628], ["O", "1b", 0.92, 0.5, 0.4695], ["O", "2c", 0.215, 0.2912, 0.114], ["O", "2c", 0.3095, 0.2913, 0.6118], ["O", "2c", 0.7209, 0.205, 0.2621], ["O", "2c", 0.8104, 0.1989, 0.7725]], "relaxed_in": "r²SCAN+U (U = 1.7 eV on Mn)", "starting_structure": "a guess, made by putting other elements into another crystal's structure, with its cell estimated from like compounds, by learned potentials and a fit to DFT's volumes"}, "values": {"filled_shells": {"Y 4d": {"electrons_per_atom": 1.1, "centre_eV": -4.62, "lower_mark_eV": -6.5, "upper_mark_eV": -2.7}, "Mn 3d": {"electrons_per_atom": 4.9, "centre_eV": -4.57, "lower_mark_eV": -6.6, "upper_mark_eV": -1.9}, "Am 6d": {"electrons_per_atom": 1.2, "centre_eV": -4.81, "lower_mark_eV": -6.5, "upper_mark_eV": -2.6}, "Am 5f": {"electrons_per_atom": 6.2, "centre_eV": -0.83, "lower_mark_eV": -2.6, "upper_mark_eV": -0.3}, "O 2p": {"electrons_per_atom": 4.9, "centre_eV": -4.23, "lower_mark_eV": -6.3, "upper_mark_eV": -2.3}}, "states_at_the_fermi_level_per_eV_per_atom": 0.033, "mean_states_per_eV_per_atom_in_ranges_from_the_fermi_level": {"−1.5 to 0 eV": 0.7, "−0.3 to 0 eV": 0.38, "0 to 0.3 eV": 0.038, "0 to 1.5 eV": 0.18}, "shares_at_the_fermi_level_percent": {"Am 5f": 58, "O 2p": 18, "Mn 3d": 18, "Am 6d": 1, "the rest": 4}, "states_at_the_fermi_level_per_eV_per_atom_of_its_element": {"Y 4d": 0.002, "Mn 3d": 0.03, "Am 6d": 0.003, "Am 5f": 0.13, "O 2p": 0.01}}, "ground_state": {"method": "r²SCAN+U", "program": "our DFT code", "energy_above_hull_meV_per_atom": 17, "magnetic_order": "ferrimagnetic", "kind_of_order_is_decided_in_this_method": false}, "notes_on_the_results": {"notes": ["Within 1.5 eV of the Fermi level the density of states, per eV and atom and averaged over about 0.1 eV, is highest (1.17) at −0.40 eV. It stays above half of that from −0.62 to −0.23 eV. Within 1.5 eV of the Fermi level it is lowest (0.027) at +0.05 eV.", "The remaining notes are on the crystal's structure and ground state.", "The electrons with a U may settle in several states, and this is the lowest that a search found in this cell.", "The crystal comes out as a metal with its U, which suits insulators: a U favours moments, and an order of charges or orbitals that would open a gap can be missed.", "Spin–orbit coupling takes the ground state's density of states at the Fermi level from 0.03 to 0.23 per eV per atom."]}, "run_times": {"this_property": ["Our DFT code, r²SCAN+U single point with density of states (20 atoms, 210 k-points, 1,188-point k-mesh for the density of states, spin-polarised): 6.0 min on 16 vCPUs (Intel Xeon)."]}}